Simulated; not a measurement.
{"formula": "Mn2WAl", "space_group": "P4/mmm", "property": "orbital make-up of the electronic states", "method": {"name": "r²SCAN, with Löwdin's projections of the states", "program": "our DFT code", "known_error": "In our tests on 61 crystals, our DFT code and VASP agreed within 0.05 eV on a centre and 1 point on a share nine times in ten, but another choice of orbitals often changes a share by 10 to 60% of itself, and typically moves a centre by 0.1 eV, or by 0.3 for an early metal's d and 0.7 for a metal's p."}, "notes": ["Our DFT code projects the states on free atoms' orbitals, made orthogonal by Löwdin's method, and our own script averages over energy, so counts and shares are approximate.", "A shell's centre is the mean energy of the middle 80% of its filled states, over all its element's atoms, and its marks are the means around their 10% and 90% points. Its count includes its share of the bonds, so a formally empty shell has one too.", "Energies are from the Fermi level, and states are counted down to −12 eV, or −17 for W 5d and Al 3p. A shell may have gaps between its marks, so its centre is a mean and needn't be a level. Weight in a distant band can pull a mark far out, and the centre too.", "Densities of states are of both spins, and are converged to about 5%, except beside narrow peaks and in dips. Those at the Fermi level are averaged over about 0.1 eV, so beside a steep edge they take in its tail.", "The rest of the states lies in shells that aren't named, such as most elements' outer s, or in no orbital, as between the atoms. Most metals' empty p shells aren't projected on, so their neighbours' counts and shares take in part of that weight.", "These states are calculated without spin–orbit coupling, which would split W 5d.", "The remaining notes are on the crystal's structure and ground state.", "r²SCAN can give a metal moments that are too large, or that the real one lacks, and can choose the wrong order."], "caution": "The crystal's structure or ground state is in some doubt; see the notes after the results.", "structure": {"cell": {"a": 4.201, "c": 3.079}, "sites": [["Mn", "2e", 0, 0.5, 0.5], ["W", "1a", 0, 0, 0], ["Al", "1c", 0.5, 0.5, 0]], "relaxed_in": "r²SCAN", "starting_structure": "a calculated one from the Open Quantum Materials Database"}, "values": {"filled_shells": {"Mn 3d": {"electrons_per_atom": 5.8, "centre_eV": -2.35, "lower_mark_eV": -4.3, "upper_mark_eV": -0.7}, "W 5d": {"electrons_per_atom": 5.1, "centre_eV": -2.74, "lower_mark_eV": -5.0, "upper_mark_eV": -0.7}, "Al 3p": {"electrons_per_atom": 2.6, "centre_eV": -3.58, "lower_mark_eV": -6.7, "upper_mark_eV": -1.0}}, "states_at_the_fermi_level_per_eV_per_atom": 0.46, "mean_states_per_eV_per_atom_in_ranges_from_the_fermi_level": {"−1.5 to 0 eV": 0.93, "−0.3 to 0 eV": 0.6, "0 to 0.3 eV": 0.5, "0 to 1.5 eV": 0.64}, "shares_at_the_fermi_level_percent": {"Mn 3d": 51, "W 5d": 31, "Al 3p": 8, "the rest": 10}, "states_at_the_fermi_level_per_eV_per_atom_of_its_element": {"Mn 3d": 0.47, "W 5d": 0.59, "Al 3p": 0.15}}, "ground_state": {"method": "r²SCAN", "program": "our DFT code", "energy_above_hull_meV_per_atom": 113, "magnetic_order": "antiferromagnetic"}, "notes_on_the_results": {"notes": ["Within 1.5 eV of the Fermi level the density of states, per eV and atom and averaged over about 0.1 eV, is highest (1.48) at the lower end of that range. Within 1.5 eV of the Fermi level it is lowest (0.39) at +0.95 eV.", "The remaining notes are on the crystal's structure and ground state.", "Another structure of this formula, one from the Materials Project in space group Fm-3m, lies 19 meV per atom below the crystal."]}, "run_times": {"this_property": ["Our DFT code, r²SCAN single point with density of states (8 atoms, 486 k-points, 2,816-point k-mesh for the density of states, spin-polarised): 30 s on 16 vCPUs (Intel Xeon)."]}}